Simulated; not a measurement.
{"formula": "LuVO4", "space_group": "I4_1/a", "property": "point defect", "of": {"defect": "interstitial H"}, "method": {"name": "r²SCAN supercell at one k-point, searched from several starting structures in PBEsol, corrected for its size, and set against HSE06's band edges", "program": "VASP 6.6.1, with our DFT code for the band edges and the permittivity, and pydefect 0.10.1 for the correction", "known_error": "This sort of defect wasn't checked systematically, but donors' levels deeper than 0.1 eV were 0.4 eV from measured ones on average, and anion vacancies' 0.6 eV; formation energies were 0.5 eV off for Schottky and Frenkel pairs, nearly all in halides, and a like calculation of neutral oxygen vacancies was 0.8 eV off."}, "notes": ["Charges from +1 to −1 were calculated, in a supercell of 60 atoms whose images lie 9.6 Å apart. There, at one mean-value k-point, away from Γ, VASP relaxed ten defect structures with PBEsol, and then, with r²SCAN, the best at each charge that the defect held. A relaxation stops, often at its first step in the second functional, once it is predicted to gain under 4 meV more in the first or 8 meV in the second, and that gain is counted. One that runs out of steps may have up to 50 meV left. The size correction (after Kumagai and Oba) uses a static permittivity of 12.2 to 17.7 by axis.", "Only its likeliest places were calculated, so a lower one may have been missed. Only the nearest neighbours are listed, so longer bonds may be left out. In such a compound of V, HSE06's gap may be too wide as well as too narrow, and the levels' depths err with it. The edges' error also passes into the formation energies of charged states, and of those with a shallow or localised carrier.", "The remaining notes are on the crystal's structure and ground state.", "A real form can lie above another if it is made at high pressure or temperature. DFT can also misrank two forms, as r²SCAN puts rutile above anatase, and hcp Co above bcc.", "In our tests on thirteen oxides of pentavalent V, the gap in r²SCAN was from 13% narrower than the measured one to 30% wider, and more often wider."], "values": {"host_band_gap_eV": 4.17, "stable_charges": [1, 0], "transition_levels": [{"charges": "+1/0", "above_valence_band_eV": 2.94, "below_conduction_band_eV": 1.23}], "formation_energy_with_fermi_level_at_valence_band_top_eV": {"+1": -1.67, "0": 1.28, "-1": 6.28}, "formation_energy_with_fermi_level_in_mid_gap_eV": 0.42, "growth_for_these_energies": {"favours_the_defect": "most", "chemical_potentials_from_elements_at_0_K_eV": {"H": -0.71}, "in_equilibrium_with": ["H₂ gas at 1000 K and 1 bar"]}, "unpaired_electrons": {"+1": 0, "0": 1}, "capture_of_a_carrier": {"charge_before": 0, "captures": "hole", "zero_phonon_line_eV": 2.94, "relaxation_energy_eV": 0.88, "mean_phonon_energy_meV": 77, "huang_rhys_factor": 11.4, "classical_barrier_to_nonradiative_capture_eV": 1.2, "emission_peak_if_radiative_eV": 2.06, "emission_width_at_300_K_eV": 0.65}}, "structure": {"origin_choice": 2, "cell": {"a": 4.97, "c": 10.991}, "sites": [["Lu", "4a", 0, 0.25, 0.125], ["V", "4b", 0, 0.25, 0.625], ["O", "16f", 0.1502, 0.006, 0.2938]], "relaxed_in": "r²SCAN", "starting_structure": "a calculated one from the Materials Project"}, "ground_state": {"method": "r²SCAN", "program": "our DFT code", "energy_above_hull_meV_per_atom": 21, "magnetic_order": "none"}, "notes_on_the_results": {"notes": ["Aligned by the mean electrostatic potential, HSE06's valence-band top lies 0.71 eV below r²SCAN's, and its conduction-band bottom 0.56 eV above r²SCAN's, whose gap is 2.91 eV with the supercell's settings. Unless it is said below, a deep level stays put while those edges move, so its depth changes by that edge's shift.", "At a charge of +1, it has 1 O at 1.04 Å. At a charge of 0, with one unpaired electron and 87% of the atoms' spin on one V, it has 1 O at 1.00 Å.", "At a charge of 0 the defect can capture a hole from the valence-band top, which frees 2.94 eV. The atoms then move, by 2.9 amu^½ Å in mass-weighted distance, and give 0.88 eV to phonons, so the emission peaks at 2.06 eV. Of that relaxation, 0.26 eV is the correction for the cell's size, mostly for the ions' polarisation beyond it. The motion and its forces are only those within the cell. By the forces that set off that motion, the phonons' mean energy is 77 meV, and so the Huang–Rhys factor is 11. That makes the band 0.61 eV wide at half its height in the cold, and 0.65 eV at 300 K. The two states' parabolas cross 1.2 eV up, which is the classical barrier to capture without light. Any error in HSE06's gap passes into these energies. Stiff modes rule the phonons' mean energy, so the Huang–Rhys factor is a lower bound. The hole is taken from its band's edge, though by this method it first traps itself in this crystal, by 0.23 eV, which would lower the zero-phonon line by as much. In our tests in GaN, this method's emission peaks were 0.15 to 0.9 eV too low.", "H₂ is taken as no richer than at 1000 K and 1 bar, and all else is at 0 K. Steam and hydrogen's other gaseous compounds are counted only as solids at 0 K, so in a crystal that hydrogen reduces easily the true formation energy is higher. With the Fermi level less than 1.67 eV above the valence-band top its energy is below zero, so it would form until it had pushed the Fermi level back.", "The remaining notes are on the crystal's structure and ground state.", "The crystal's relaxation began in space group C2/c with 12 atoms in the primitive cell, and ended within 0.03 Å of the higher symmetry of space group I4_1/a.", "The crystal lies 21 meV per atom above another structure of this formula, a measured one (COD 9013518) in space group I4_1/amd."]}, "run_times": {"this_property": ["Our DFT code, r²SCAN single point (12 atoms, 75 k-points): 6 s on 4 vCPUs (AMD EPYC).", "Our DFT code, HSE06 single point with band energies (12 atoms, 75 k-points, bands at 2 k-points): 39 s on 16 vCPUs (AMD EPYC).", "Our DFT code, r²SCAN single point with band energies (12 atoms, 128 k-points, bands at 4 k-points): 9 s on 4 vCPUs (AMD EPYC).", "Our DFT code, r²SCAN DFPT Γ-point phonons, permittivity and Born charges with their ground state (12 atoms, 128 k-points, further k-points of its own for the field's response): 24 s on 16 vCPUs (AMD EPYC).", "pydefect, finite-size charge corrections, 12 runs: 2 s each on 4 vCPUs (Intel Xeon), summing to 24 s.", "Its runs, timed or not, include those on the perfect crystal, and any on an element, but not those behind its hull of competing phases."]}}